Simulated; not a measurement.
{"formula": "Y2Ni4IrGa3", "space_group": "P-4m2", "property": "Mössbauer parameters", "of": {"nucleus": "193Ir"}, "method": {"name": "r²SCAN", "program": "dft", "known_error": "These runs use the DFT code's usual PAW data, as the ground state did."}, "notes": ["The hyperfine field rests on the calculated magnetic order, leaves out its orbital and dipolar parts, which can be as large, and isn't given as a value. It has hardly been tested at this nucleus, and may be several times off.", "Spin–orbit coupling is left out, which can move the gradients at and beside Ir. In our tests it moved some heavy elements' by next to nothing, and Bi's in Bi₂Se₃ by over half.", "The gradients are those of the magnetic state, whose order, uneven filling of the orbitals or slight distortion can give a site a gradient or an asymmetry that the structure's symmetry forbids."], "caution": "The crystal's structure or ground state is in some doubt; see the notes after the results.", "structure": {"cell": {"a": 3.912, "c": 10.349}, "sites": [["Y", "2g", 0, 0.5, 0.2535], ["Ni", "1a", 0, 0, 0], ["Ni", "1b", 0.5, 0.5, 0], ["Ni", "2g", 0, 0.5, 0.6425], ["Ir", "1c", 0.5, 0.5, 0.5], ["Ga", "1d", 0, 0, 0.5], ["Ga", "2g", 0, 0.5, 0.8711]], "relaxed_in": "r²SCAN", "starting_structure": "a calculated one from the Alexandria database"}, "values": {"sites": {"Ir": {"isomer_shift_mm_per_s": 0.94, "quadrupole_splitting_mm_per_s": -1.63, "Vzz_1e21_V_per_m2": -10.6, "asymmetry": 0, "Vzz_axis": "along c", "contact_hyperfine_field_T": null}}}, "ground_state": {"method": "r²SCAN", "program": "dft", "energy_above_hull_meV_per_atom": 92, "magnetic_order": "ferromagnetic", "kind_of_order_is_decided_in_this_method": false}, "notes_on_the_results": {"notes": ["The parameters are for atoms at rest. Velocities are for the γ ray of 73 keV. The splitting has the sign of eQVzz, for the ground level's tabulated quadrupole moment Q of +751 mb (Stone, IAEA, INDC(NDS)-0833, 2021).", "At Ir the calculation gives a contact hyperfine field of −2.9 T, counted as positive along the crystal's net spin moment.", "By Löwdin's projections in the DFT code, Ir's d orbitals hold 8.11 electrons, and dxy + dx²−y² − (dxz + dyz)/2 − dz² is −0.10, with z along the axis of Vzz. These counts move charge from anions to cations, so they compare only between sites with like neighbours, and to about 0.03 electron. A positive imbalance makes Vzz more positive, but uneven p orbitals, which aren't counted, often outweigh it.", "The isomer shift is against Ir metal, from the density at the nucleus by a straight line that is fitted to the measured shifts of 7 sites. So few sites make the known error itself unsure, and five of them are complex ions, which we calculated in salts of our own choice.", "The remaining notes are on the crystal's structure and ground state.", "The magnetic order is undecided, since the lowest states are too close to rank with confidence. DFT often gives a metal weak moments that the real one lacks, so this one's may not be real."]}, "run_times": {"this_property": ["r²SCAN single point with electric field gradients (10 atoms, 2,560 k-points, spin-polarised): 2.1 min on 16 vCPUs (Intel Xeon).", "r²SCAN single point with electric field gradients on a coarser k-mesh as a check (10 atoms, 1,152 k-points, spin-polarised): 8.5 min on 4 vCPUs (Intel Xeon).", "r²SCAN single point (10 atoms, 648 k-points, spin-polarised): 2.0 min on 16 vCPUs (Intel Xeon).", "Together these used 99 vCPU-minutes."]}}